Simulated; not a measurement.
{"formula": "Mg5Zr3", "space_group": "P4/mmm", "property": "orbital make-up of the electronic states", "method": {"name": "r²SCAN, with Löwdin's projections of the states", "program": "our DFT code", "known_error": "In our tests on 61 crystals, our DFT code and VASP agreed within 0.05 eV on a centre and 1 point on a share nine times in ten, but another choice of orbitals often changes a share by 10 to 60% of itself, and typically moves a centre by 0.1 eV, or by 0.3 for an early metal's d and 0.7 for a metal's p."}, "notes": ["Our DFT code projects the states on free atoms' orbitals, made orthogonal by Löwdin's method, and our own script averages over energy, so counts and shares are approximate.", "A shell's centre is the mean energy of the middle 80% of its filled states, over all its element's atoms, and its marks are the means around their 10% and 90% points. Its count includes its share of the bonds, so a formally empty shell has one too.", "Energies are from the Fermi level, and states are counted down to −17 eV. A shell may have gaps between its marks, so its centre is a mean and needn't be a level. Weight in a distant band can pull a mark far out, and the centre too.", "Densities of states are of both spins, and are converged to about 5%, except beside narrow peaks and in dips. Those at the Fermi level are averaged over about 0.1 eV, so beside a steep edge they take in its tail."], "caution": "Some of these results are doubtful; see the notes after them.", "structure": {"cell": {"a": 3.209, "c": 17.62}, "sites": [["Mg", "1a", 0, 0, 0], ["Mg", "2g", 0, 0, 0.2427], ["Mg", "2h", 0.5, 0.5, 0.1206], ["Zr", "1b", 0, 0, 0.5], ["Zr", "2h", 0.5, 0.5, 0.3732]], "relaxed_in": "r²SCAN", "starting_structure": "a calculated one from the Alexandria database"}, "values": {"filled_shells": {"Zr 4d": {"electrons_per_atom": 3.2, "centre_eV": -1.46, "lower_mark_eV": -2.7, "upper_mark_eV": -0.4}}, "states_at_the_fermi_level_per_eV_per_atom": 0.48, "mean_states_per_eV_per_atom_in_ranges_from_the_fermi_level": {"−1.5 to 0 eV": 0.67, "−0.3 to 0 eV": 0.46, "0 to 0.3 eV": 0.64, "0 to 1.5 eV": 0.84}, "shares_at_the_fermi_level_percent": {"Zr 4d": 57, "the rest": 43}, "states_at_the_fermi_level_per_eV_per_atom_of_its_element": {"Zr 4d": 0.73}}, "ground_state": {"method": "r²SCAN", "program": "our DFT code", "energy_above_hull_meV_per_atom": 19, "magnetic_order": "none"}, "notes_on_the_results": {"notes": ["Within 1.5 eV of the Fermi level the density of states, per eV and atom and averaged over about 0.1 eV, is highest (1.03) at +0.45 eV. Within 1.5 eV of the Fermi level it is lowest (0.46) at −0.25 eV.", "The rest of the states lies in shells that aren't named, such as most elements' outer s, or in no orbital, as between the atoms. At the Fermi level it is so large that the named shells are a poor description. Most metals' empty p shells aren't projected on, so their neighbours' counts and shares take in part of that weight."]}, "run_times": {"this_property": ["Our DFT code, r²SCAN single point with density of states (8 atoms, 363 k-points, 1,600-point k-mesh for the density of states): 11 s on 16 vCPUs (AMD EPYC)."]}}